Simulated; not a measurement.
{"formula": "Sr2Cu2Ga", "space_group": "C2/c", "property": "electric field gradients and quadrupole couplings", "method": {"name": "r²SCAN", "program": "dft", "known_error": "In our tests on 74 crystals, 83 quadrupole couplings of various elements lay typically 10% from the measured ones, and within 25% four times in five, though small ones can be far off."}, "notes": ["The gradients are for atoms at rest. Vzz is the tensor's principal value of largest size. A coupling is the size of eQVzz/h, for the isotope's tabulated quadrupole moment Q (Stone, IAEA, INDC(NDS)-0833, 2021)."], "caution": "Some of these results are doubtful; see the notes after them.", "values": {"sites": {"Sr": {"Vzz_1e21_V_per_m2": 3.57, "asymmetry": 0.8, "isotope": "87Sr", "quadrupole_coupling_size_MHz": 26.3, "highest_NQR_line_MHz": 4.15}, "Cu": {"Vzz_1e21_V_per_m2": 5.64, "asymmetry": 0.24, "Vzz_axis": "at 89° to its shortest bond (to Ga)", "isotope": "63Cu", "quadrupole_coupling_size_MHz": 30.0, "highest_NQR_line_MHz": 15.2}, "Ga": {"Vzz_1e21_V_per_m2": -2.9, "asymmetry": 0.31, "isotope": "69Ga", "quadrupole_coupling_size_MHz": 12.0, "highest_NQR_line_MHz": 6.09}}}, "structure": {"cell": {"a": 10.147, "b": 5.981, "c": 8.128, "beta": 101.95}, "sites": [["Sr", "8f", 0.1564, 0.1133, 0.1575], ["Cu", "8f", 0.1074, 0.3919, 0.5001], ["Ga", "4e", 0, 0.6284, 0.25]], "relaxed_in": "r²SCAN", "starting_structure": "a calculated one from the Alexandria database"}, "ground_state": {"method": "r²SCAN", "program": "dft", "energy_above_hull_meV_per_atom": 54, "magnetic_order": "none"}, "notes_on_the_results": {"notes": ["By Löwdin's projections, Cu's d orbitals hold 9.76 electrons, and dxy + dx²−y² − (dxz + dyz)/2 − dz² is −0.01, with z along the axis of Vzz. These counts move charge from anions to cations, so they compare only between sites with like neighbours, and to about 0.03 electron. A positive imbalance makes Vzz more positive, but uneven p orbitals, which aren't counted, often outweigh it.", "At Sr and Ga, a coarser mesh of k-points may change the gradient by up to a quarter, or by 0.04 × 10²¹ V/m² where it is small.", "The remaining notes are on the crystal's structure and ground state.", "Another structure of this formula, one built by analogy with a form of Ca₂Cu₂Ga, in space group Immm, lies 9 meV per atom below the crystal."]}, "run_times": {"this_property": ["r²SCAN single point with electric field gradients, 2 runs (10 atoms): 16 s (784 k-points) and 77 s (1,680 k-points) on 16 vCPUs.", "r²SCAN single point (10 atoms, 405 k-points): 14 s on 16 vCPUs (AMD EPYC).", "Together these used 29 vCPU-minutes."]}}